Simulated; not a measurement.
{"formula": "Mg3Pd6Zn", "space_group": "P2_1/m", "property": "orbital make-up of the electronic states", "method": {"name": "r²SCAN, with Löwdin's projections of the states", "program": "our DFT code", "known_error": "In our tests on 61 crystals, our DFT code and VASP agreed within 0.05 eV on a centre and 1 point on a share nine times in ten, but another choice of orbitals often changes a share by 10 to 60% of itself, and typically moves a centre by 0.1 eV, or by 0.3 for an early metal's d and 0.7 for a metal's p."}, "notes": ["Our DFT code projects the states on free atoms' orbitals, made orthogonal by Löwdin's method, and our own script averages over energy, so counts and shares are approximate.", "A shell's centre is the mean energy of the middle 80% of its filled states, over all its element's atoms, and its marks are the means around their 10% and 90% points. Its count includes its share of the bonds, so a formally empty shell has one too.", "In our tests against measurement (in arXiv:1505.05245 and arXiv:2007.11150), r²SCAN put the d states of Zn and Cd 1.6 to 3.2 eV too high.", "Energies are from the Fermi level, and states are counted down to −12 eV, or −17 for Zn 3d. A shell may have gaps between its marks, so its centre is a mean and needn't be a level. Weight in a distant band can pull a mark far out, and the centre too.", "Densities of states are of both spins, and are converged to about 5%, except beside narrow peaks and in dips. Those at the Fermi level are averaged over about 0.1 eV, so beside a steep edge they take in its tail."], "caution": "Some of these results are doubtful; see the notes after them.", "values": {"filled_shells": {"Pd 4d": {"electrons_per_atom": 9.6, "centre_eV": -2.94, "lower_mark_eV": -4.5, "upper_mark_eV": -1.3}, "Zn 3d": {"electrons_per_atom": 10.0, "centre_eV": -7.27, "lower_mark_eV": -7.4, "upper_mark_eV": -6.6}}, "states_at_the_fermi_level_per_eV_per_atom": 0.3, "mean_states_per_eV_per_atom_in_ranges_from_the_fermi_level": {"−1.5 to 0 eV": 0.67, "−0.3 to 0 eV": 0.27, "0 to 0.3 eV": 0.31, "0 to 1.5 eV": 0.31}, "shares_at_the_fermi_level_percent": {"Pd 4d": 38, "the rest": 62}, "states_at_the_fermi_level_per_eV_per_atom_of_its_element": {"Pd 4d": 0.19, "Zn 3d": 0.006}}, "structure": {"cell": {"a": 7.489, "b": 4.488, "c": 9.506, "beta": 108.7}, "sites": [["Mg", "2e", 0.0397, 0.25, 0.3895], ["Mg", "2e", 0.2771, 0.25, 0.9908], ["Mg", "2e", 0.86, 0.25, 0.7895], ["Pd", "2e", 0.1608, 0.25, 0.6854], ["Pd", "2e", 0.3539, 0.25, 0.3036], ["Pd", "2e", 0.5638, 0.25, 0.8732], ["Pd", "2e", 0.652, 0.25, 0.1829], ["Pd", "2e", 0.7419, 0.25, 0.4937], ["Pd", "2e", 0.9597, 0.25, 0.0866], ["Zn", "2e", 0.4519, 0.25, 0.5916]], "relaxed_in": "r²SCAN", "starting_structure": "a calculated one from the Alexandria database"}, "ground_state": {"method": "r²SCAN", "program": "our DFT code", "energy_above_hull_meV_per_atom": 27, "magnetic_order": "none"}, "notes_on_the_results": {"notes": ["Within 1.5 eV of the Fermi level the density of states, per eV and atom and averaged over about 0.1 eV, is highest (1.23) at −1.40 eV. Within 1.5 eV of the Fermi level it is lowest (0.21) at −0.30 eV.", "The rest of the states lies in shells that aren't named, such as most elements' outer s, or in no orbital, as between the atoms. At the Fermi level it is so large that the named shells are a poor description. Most metals' empty p shells aren't projected on, so their neighbours' counts and shares take in part of that weight."]}, "run_times": {"this_property": ["Our DFT code, r²SCAN single point with density of states (20 atoms, 160 k-points, 1,200-point k-mesh for the density of states): 2.1 min on 16 vCPUs (Intel Xeon)."]}}